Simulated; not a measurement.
{"formula": "CrVO4", "space_group": "Imma", "property": "magnetic ground state among collinear orders", "method": {"name": "r²SCAN+U (U = 1 eV on Cr and 1 eV on V)", "program": "dft", "known_error": "On oxides and halides with a U in our tests, it told rightly whether a magnet has a net moment or is an antiferromagnet in 158 of 184, missed measured ordered moments by 0.3 μB on average, and gave an order to 10 of 11 that really have none. Its competing phases and elements may have used any of our builds. Put on one zero, their energies agreed within 0.13 meV per atom in nine of ten, but about one magnetic run in fifty ended in another state."}, "notes": ["The moments are spins alone, and a site's is that within a sphere whose radius is about 0.4 of its atom's shortest bond.", "In our tests on oxides, the gap in r²SCAN with a U missed measured ones by 0.5 eV on average, and was about as often too wide as too narrow."], "caution": "Some of these results are doubtful; see the notes after them.", "structure": {"cell": {"a": 5.984, "b": 6.102, "c": 6.65}, "sites": [["Cr", "4c", 0.25, 0.25, 0.25], ["V", "4e", 0, 0.25, 0.7022], ["O", "8h", 0, 0.0412, 0.2312], ["O", "8i", 0.2246, 0.25, 0.549]], "relaxed_in": "r²SCAN+U (U = 1 eV on Cr and 1 eV on V)", "starting_structure": "a calculated one from the Alexandria database"}, "values": {"magnetic_order": "antiferromagnetic", "kind_of_order_is_decided_in_this_method": true, "net_moment_μB_per_formula_unit": 0.0, "site_moments_μB": {"Cr": [2.37, -2.37]}, "list_of_orders": [{"order": "the ground state's order (spins opposed in all of the Cr–Cr pairs at 3.01 Å, none at 4.51 Å and none at 6.09 Å)", "energy_meV_per_magnetic_atom": -3.0}, {"order": "parallel spins", "energy_meV_per_magnetic_atom": 0}, {"order": "spins opposed in half of the Cr–Cr pairs at 3.01 Å, half at 4.51 Å and all at 6.09 Å", "energy_meV_per_magnetic_atom": 0.2}, {"order": "spins opposed in all of the Cr–Cr pairs at 3.01 Å, half at 4.51 Å and all at 6.09 Å", "energy_meV_per_magnetic_atom": 0.6}]}, "ground_state": {"method": "r²SCAN+U", "program": "dft", "energy_above_hull_meV_per_atom": 41}, "notes_on_the_results": {"notes": ["By their coarse meshes of k-points, the list's energies can be several meV off.", "The crystal lies 41 meV per atom above another structure of this formula, a measured one (COD 1537316) in space group Cmcm.", "Spins are opposed in all of the Cr–Cr pairs at 2.99 Å. The spins form alternating (100) layers, 3.0 Å apart.", "This is the lowest state found from nine collinear starts. The list's distances and energies, per Cr, are from rougher runs with fewer k-points, on the structure relaxed from parallel spins. With the two compared states relaxed and with the full k-points, this state lies 3.9 meV per Cr below parallel spins. The list leaves out further states, from +0.8 up."]}}